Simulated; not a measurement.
{"series": "F going under tetragonal MoSi₂(110)", "what_changes": "the coverage", "about": "These values are gathered from the members' own records, and the series may have further members that aren't given here. A pair of members is compared in the methods that have both. The methods disagree on it if two put it in opposite orders, each by more than any stated margin, and it's otherwise too close to tell if one is within that margin. Signs are counted likewise. A percentage is null where the mean size is within the margin. Agreement between methods doesn't show that they're right.", "quantities": [{"quantity": "the deep state's energy over that on the face, in eV", "methods_and_checks": ["Plane-wave PAW DFT in VASP 6.6.1, with its usual datasets at 450 eV. rev-vdW-DF2 made the structures, from the proposals of the learned potential PET-MAD. RPBE, BEEF-vdW and r²SCAN+rVV10 are single points on those, with all lengths scaled to each one's own lattice. The face is an ideal one, in a small cell with no other defect, and energies are electronic unless they say otherwise. The shallow zone is the first 2 to 3 Å under the face, and the deep one the next as many. The values are for one atom going under, while any others stay on the face. Our check against measurements, mostly quoted ones, had only lone atoms in pure metals, with no halogen and only two on a lattice site. It added the interstitials' zero-point energies. For the deepest H's energy against the enthalpy of solution in the bulk, in 14 cases (H), rev-vdW-DF2 was off by a mean 0.11 eV (24% of their mean size), and by 21% in the changes between them, which met our mark. The first figure is 42% in RPBE, 52% in BEEF-vdW and 23% in r²SCAN+rVV10. For the face's state against the deepest, beside the enthalpy of segregation, in 15 cases (C, S, Si and H), rev-vdW-DF2 was off by a mean 0.29 eV (23% of their mean size), and by 56% in the changes between them, which missed our mark. The first figure is 25% in RPBE, 25% in BEEF-vdW and 30% in r²SCAN+rVV10. Those on a lattice site were off by 0.70 eV (50%) and 0.75 eV (79%), against measurements that we had marked beforehand as weak. For the barriers against measured ones, most of which are of diffusion in the bulk and were set beside the inner hop's, in 15 cases (C, H, N and O), rev-vdW-DF2 was off by a mean 0.24 eV (18% of their mean size), and by 34% in the changes between them, which missed our mark. The first figure is 17% in RPBE, 19% in BEEF-vdW and 19% in r²SCAN+rVV10."], "members": [{"member": "1.9 on each nm²", "note": "The deep state isn't the lowest that was found. A structure with one of the film's atoms moved by over 1.5 Å lies 1.22 eV lower, in rev-vdW-DF2 on the structures' mesh, and such structures weren't sought for themselves. The top before the deep state is mainly a motion of other atoms than the one that goes in, so its prefactors are rough.", "rev-vdW-DF2": 5.41, "RPBE": 5.76, "BEEF-vdW": 5.74, "r²SCAN+rVV10": 5.8}, {"member": "5.6 on each nm²", "note": "The deep state may be a magnet, as its test with spin gave no usable energy. The deep state isn't the lowest that was found. A structure with one of the film's atoms moved by over 1.5 Å lies 1.11 eV lower, in rev-vdW-DF2 on the structures' mesh, and such structures weren't sought for themselves. The top before the deep state isn't on PET-MAD's lowest route, which gave none in DFT, so it may be too high. Its highest saddle lay under one of the two states. The top before the deep state is mainly a motion of other atoms than the one that goes in, so its prefactors are rough.", "rev-vdW-DF2": 4.87, "RPBE": 5.25, "BEEF-vdW": 5.21, "r²SCAN+rVV10": 5.2}, {"member": "9.3 on each nm²", "note": "The state on the face isn't the lowest that was found. A structure with one of the film's atoms moved by over 1.5 Å lies 0.96 eV lower, in rev-vdW-DF2 on the structures' mesh, and such structures weren't sought for themselves. The deep state isn't the lowest that was found. A structure with one of the film's atoms moved by over 1.5 Å lies 0.78 eV lower, in rev-vdW-DF2 on the structures' mesh, and such structures weren't sought for themselves. The top before the deep state may be too high, as another route couldn't be settled in DFT. Its proposed saddle didn't converge. The top before the deep state is mainly a motion of other atoms than the one that goes in, so its prefactors are rough.", "rev-vdW-DF2": 4.55, "RPBE": 4.78, "BEEF-vdW": 4.78, "r²SCAN+rVV10": 4.88}], "agreement": {"margin": 0.05, "all methods": {"on_each_member's_sign": {"agree": 3, "disagree": 0}, "on_each_pair's_order": {"agree": 3, "disagree": 0}}, "RPBE against rev-vdW-DF2": {"on_each_member's_sign": {"agree": 3, "disagree": 0}, "on_each_pair's_order": {"agree": 3, "disagree": 0}, "mean_difference": 0.32, "mean_absolute_difference_as_percent_of_the_mean_size": 6.5, "mean_absolute_difference_in_changes_between_members_as_percent_of_their_mean_size": 17.4}, "BEEF-vdW against rev-vdW-DF2": {"on_each_member's_sign": {"agree": 3, "disagree": 0}, "on_each_pair's_order": {"agree": 3, "disagree": 0}, "mean_difference": 0.3, "mean_absolute_difference_as_percent_of_the_mean_size": 6.1, "mean_absolute_difference_in_changes_between_members_as_percent_of_their_mean_size": 12.8}, "r²SCAN+rVV10 against rev-vdW-DF2": {"on_each_member's_sign": {"agree": 3, "disagree": 0}, "on_each_pair's_order": {"agree": 3, "disagree": 0}, "mean_difference": 0.35, "mean_absolute_difference_as_percent_of_the_mean_size": 7.1, "mean_absolute_difference_in_changes_between_members_as_percent_of_their_mean_size": 7.0}}}, {"quantity": "the barrier from the face to the deep state, in eV", "methods_and_checks": ["Plane-wave PAW DFT in VASP 6.6.1, with its usual datasets at 450 eV. rev-vdW-DF2 made the structures, from the proposals of the learned potential PET-MAD. RPBE, BEEF-vdW and r²SCAN+rVV10 are single points on those, with all lengths scaled to each one's own lattice. The face is an ideal one, in a small cell with no other defect, and energies are electronic unless they say otherwise. The shallow zone is the first 2 to 3 Å under the face, and the deep one the next as many. The values are for one atom going under, while any others stay on the face. Our check against measurements, mostly quoted ones, had only lone atoms in pure metals, with no halogen and only two on a lattice site. It added the interstitials' zero-point energies. For the deepest H's energy against the enthalpy of solution in the bulk, in 14 cases (H), rev-vdW-DF2 was off by a mean 0.11 eV (24% of their mean size), and by 21% in the changes between them, which met our mark. The first figure is 42% in RPBE, 52% in BEEF-vdW and 23% in r²SCAN+rVV10. For the face's state against the deepest, beside the enthalpy of segregation, in 15 cases (C, S, Si and H), rev-vdW-DF2 was off by a mean 0.29 eV (23% of their mean size), and by 56% in the changes between them, which missed our mark. The first figure is 25% in RPBE, 25% in BEEF-vdW and 30% in r²SCAN+rVV10. Those on a lattice site were off by 0.70 eV (50%) and 0.75 eV (79%), against measurements that we had marked beforehand as weak. For the barriers against measured ones, most of which are of diffusion in the bulk and were set beside the inner hop's, in 15 cases (C, H, N and O), rev-vdW-DF2 was off by a mean 0.24 eV (18% of their mean size), and by 34% in the changes between them, which missed our mark. The first figure is 17% in RPBE, 19% in BEEF-vdW and 19% in r²SCAN+rVV10."], "members": [{"member": "1.9 on each nm²", "note": "The deep state isn't the lowest that was found. A structure with one of the film's atoms moved by over 1.5 Å lies 1.22 eV lower, in rev-vdW-DF2 on the structures' mesh, and such structures weren't sought for themselves. The top before the deep state is mainly a motion of other atoms than the one that goes in, so its prefactors are rough.", "rev-vdW-DF2": 5.42, "RPBE": 5.78, "BEEF-vdW": 5.75, "r²SCAN+rVV10": 5.88}, {"member": "5.6 on each nm²", "note": "The deep state may be a magnet, as its test with spin gave no usable energy. The deep state isn't the lowest that was found. A structure with one of the film's atoms moved by over 1.5 Å lies 1.11 eV lower, in rev-vdW-DF2 on the structures' mesh, and such structures weren't sought for themselves. The top before the deep state isn't on PET-MAD's lowest route, which gave none in DFT, so it may be too high. Its highest saddle lay under one of the two states. The top before the deep state is mainly a motion of other atoms than the one that goes in, so its prefactors are rough.", "rev-vdW-DF2": 4.98, "RPBE": 5.31, "BEEF-vdW": 5.3, "r²SCAN+rVV10": 5.4}], "agreement": {"margin": 0.05, "all methods": {"on_each_member's_sign": {"agree": 2, "disagree": 0}, "on_each_pair's_order": {"agree": 1, "disagree": 0}}, "RPBE against rev-vdW-DF2": {"on_each_member's_sign": {"agree": 2, "disagree": 0}, "on_each_pair's_order": {"agree": 1, "disagree": 0}, "mean_difference": 0.345, "mean_absolute_difference_as_percent_of_the_mean_size": 6.6, "mean_absolute_difference_in_changes_between_members_as_percent_of_their_mean_size": 6.8}, "BEEF-vdW against rev-vdW-DF2": {"on_each_member's_sign": {"agree": 2, "disagree": 0}, "on_each_pair's_order": {"agree": 1, "disagree": 0}, "mean_difference": 0.325, "mean_absolute_difference_as_percent_of_the_mean_size": 6.2, "mean_absolute_difference_in_changes_between_members_as_percent_of_their_mean_size": 2.3}, "r²SCAN+rVV10 against rev-vdW-DF2": {"on_each_member's_sign": {"agree": 2, "disagree": 0}, "on_each_pair's_order": {"agree": 1, "disagree": 0}, "mean_difference": 0.44, "mean_absolute_difference_as_percent_of_the_mean_size": 8.5, "mean_absolute_difference_in_changes_between_members_as_percent_of_their_mean_size": 9.1}}}]}